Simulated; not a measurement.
{"formula": "V6PtSb", "space_group": "Pm-3", "property": "magnetic ordering temperature, exchange couplings and magnons", "method": {"name": "r²SCAN linear response, with a classical Monte Carlo", "program": "The DFT code and UppASD 6.0.2"}, "notes": ["The spins are turned slightly, with all the electrons free to relax, and the energy is mapped on E = −Σ J e·e over pairs of unit vectors, so a positive J favours parallel spins.", "The model leaves out anisotropy, which can hold a collinear order against a small gain.", "The Curie–Weiss temperature is much rougher than an ordering temperature, and can have the wrong sign where couplings compete.", "A coupling's neighbours are the number of such pairs that an atom of its first site has, on average.", "The values leave out spin–orbit coupling.", "The remaining notes are on the crystal's structure and ground state.", "r²SCAN can give a metal moments that are too large, or that the real one lacks, and can choose the wrong order."], "caution": "Some of these results are doubtful; see the notes after them.", "structure": {"cell": {"a": 4.865}, "sites": [["V", "6f", 0.2436, 0, 0.5], ["Pt", "1a", 0, 0, 0], ["Sb", "1b", 0.5, 0.5, 0.5]], "relaxed_in": "r²SCAN", "starting_structure": "a calculated one from the Open Quantum Materials Database"}, "values": {"neel_temperature_K": null, "mean_field_temperature_K": null, "curie_weiss_temperature_K": 1.4, "model_keeps_the_order": false, "magnon_bandwidth_meV": null, "mean_spins_with_what_they_induce_μB": {"V": 0.72}, "chief_couplings": [{"pair": "V–V", "distance_Å": 2.37, "neighbours": 0.333, "spins": "opposed", "J_meV": -13.1}, {"pair": "V–V", "distance_Å": 2.37, "neighbours": 0.667, "spins": "half opposed", "J_meV": -2.7}, {"pair": "V–V", "distance_Å": 2.49, "neighbours": 0.333, "spins": "opposed", "J_meV": -46.8}, {"pair": "V–V", "distance_Å": 2.49, "neighbours": 0.667, "spins": "half opposed", "J_meV": -8.3}, {"pair": "V–V", "distance_Å": 2.98, "neighbours": 8, "spins": "33% opposed", "J_meV": {"from": -4.3, "to": 0.1}}, {"pair": "V–V", "distance_Å": 4.52, "neighbours": 8, "spins": "67% opposed", "J_meV": {"from": -2.1, "to": -0.7}}, {"pair": "V–V", "distance_Å": 4.86, "neighbours": 6, "spins": "67% opposed", "J_meV": {"from": -0.8, "to": 10.0}}, {"pair": "V–V", "distance_Å": 5.41, "neighbours": 4, "spins": "33% opposed", "J_meV": {"from": -0.6, "to": 3.8}}, {"pair": "V–V", "distance_Å": 7.23, "neighbours": 0.333, "spins": "opposed", "J_meV": 8.1}, {"pair": "V–V", "distance_Å": 7.23, "neighbours": 0.667, "spins": "half opposed", "J_meV": 1.2}]}, "ground_state": {"method": "r²SCAN", "program": "dft", "energy_above_hull_meV_per_atom": 63, "magnetic_order": "antiferromagnetic", "kind_of_order_is_decided_in_this_method": null}, "notes_on_the_results": {"notes": ["In this calculation it is a metal.", "All of one atom's couplings add up to: V +39.3 meV. In such a sum each counts as positive where it favours this order. The model fades them out between 12 and 24 Å, and each sum is of the faded ones, though the chief couplings are given whole. Pairs that the crystal's symmetry relates have different couplings in this order, which no Heisenberg model on a rigid lattice would give. One cause may be that the order strains the cell, so that the pairs' lengths differ from those listed by up to 0.03 Å. The couplings are therefore averaged, and then add up to: V +10.2 meV. In the model, parallel spins lie 5.5 meV per spin above this order, with the structure held.", "Cooled in UppASD, the model ends in a spiral or canted state, 15 meV per spin below this order. That gain is 74.6% of the cooled state's energy. In that state the V–V pairs at 2.49 Å that are parallel in this order have a mean cosine of −1.00, and the V–V pairs at 2.98 Å that are parallel in this order have a mean cosine of 0.00. That is for the averaged couplings. With those that were calculated, a small turn lowers this order's energy.", "In a classical Monte Carlo (UppASD) the cooled state orders at 45 K, against 156 K in mean field. Since that state isn't the collinear order that was calculated, neither of its temperatures is given as a value. Couplings from small turns may not hold so far from the calculated order, so they suggest only that turning some spins would lower it. Moments this small change their size as they turn, which the model leaves out, so the temperatures may be wrong by a factor of two or more.", "The response is on a k-mesh of 432 points, with a smearing of 0.1 eV.", "A metal's distant couplings converge slowly. In our test on 142 metals of up to 16 atoms, by the force theorem, a k-mesh 1.5 times as fine, with the couplings faded out by 36 Å, changed the mean-field temperature by a median 1%. It changed those stiffnesses and magnon speeds that we would give as values by a median 3%, and one in ten by over 14%, and it reversed the order's stability against small turns in 9 of the metals.", "The remaining notes are on the crystal's structure and ground state.", "Whether the kind of order is decided isn't given, since it didn't pass our checks.", "In its magnetic order, a distortion strains the crystal by up to 0.4% and shifts atoms by up to 0.01 Å, which is averaged out in the structure that is given."]}, "run_times": {"this_property": ["r²SCAN single point (16 atoms, 64 k-points, spin-polarised, light settings): 40 s on 4 vCPUs (Intel Xeon).", "r²SCAN single point with exchange couplings (16 atoms, 432 k-points, spin-polarised): 36 min on 60 vCPUs (Intel Xeon).", "UppASD, classical Heisenberg Monte Carlo temperature scan with the model's ground state (12 spins and 17,960 couplings per cell, supercells of some thousands of spins): 38 min on 4 vCPUs (AMD EPYC).", "Together these used 38 vCPU-hours."]}}